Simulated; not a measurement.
{"property": "binding energies and charge levels of a defect pair", "host": "β-Si₃N₄", "formula": "Si3N4", "space_group": "P6_3/m", "defect": "Mg on a site of Si next to P on a site of Si", "symbol": "Mg_Si–P_Si", "method": "The defects' values and the gaps are calculated by DFT, and not measured. The main ones are the hybrid HSE06's, with PBE0's and r²SCAN's beside them where those were obtained. The program is the DFT code (and for some runs version 0.2.0), a plane-wave PAW code, at 420 eV, with one mean-value k-point in each supercell. In every functional the cell is held at r²SCAN's lattice, and the host's sites and the distances between them are r²SCAN's. At each charge r²SCAN relaxed many starts in the small cell (sites, bonds made or broken, spins and random moves), and the best of those in the main cell. HSE06 then relaxed the best few at the charges that might be stable, with further starts where a carrier might settle on one atom. PBE0, whose gap is wider, relaxed HSE06's lowest states again. Charged cells have Kumagai and Oba's correction (Phys. Rev. B 89, 195205), by our own code, with the static permittivity. Band edges are the perfect crystal's in the same functional, a hybrid's from a coarse mesh plus r²SCAN's change to a fine one, and they aren't shifted to the measured gap. As a check of the size, r²SCAN's lowest structures were relaxed again in the large cell. There is no spin–orbit coupling, dispersion term or vibrational energy. Each run's spin is collinear and fixed. Open shells with no net spin were tried only on dangling bonds in a covalent crystal, or where some moments had turned over by themselves. Holes on separate anions were mostly tried only with parallel spins, so their net spin is undecided.", "known_error": "Against 60 measured levels of pairs, most of them in Si and none a deep one in an oxide, this method's HSE06 missed by 0.09 eV on average and by at most 0.42, so close levels or spins may be in the wrong order, and 14 of the 60 came out metastable or at or beyond a band's edge. Against 18 measured binding energies HSE06 missed by 0.21 eV on average and by at most 0.74, nearly always binding too strongly. Other functionals' values weren't checked against measurements. Levels in wide-gap oxides and nitrides are probably less sure, since they move with the share of exact exchange. The large cell moved about 95% of r²SCAN's levels and bindings by 0.09 eV or less, though it tends to move a layered host's further. Searching 61 defects again, with three times the random moves, found a lower state in HSE06 for 5 of them, by 0.2 to 0.5 eV, and at 7 of 183 stable charges.", "definitions": "The two parts are nearest neighbours of their kinds of site, and an interstitial lies beside its partner or on an atom beside it. A binding energy is the separate parts' energy less the pair's, so it's positive where they attract. At a fixed charge the parts share it in the cheapest way that their counted states allow, which may leave a hole (h⁺) or an electron (e⁻) to the crystal. At a given Fermi level each has its own stable charge, and electrons come and go at that level. A neutral defect is the lowest of its neutral state and its charged ones with their carriers given to the crystal, at the band's edge or self-trapped. Each charge has the lowest sites, shape and spin that were found for it, so a level may join states on unlike sites. Levels are thermodynamic. Stable charges, structures and unlabelled values are HSE06's. A level at or just beyond an edge is of a localised state, and may lie inside the real gap, above all where HSE06's is too narrow. Another functional's values are for the same charges, from its own valence band, and may lie outside its own gap. They're left out where no such state was obtained in it, or its lowest isn't counted. A state isn't counted if a carrier has over 30% of its weight spread on the far half of the atoms, so shallow, hydrogen-like levels are missing, and such a donor or acceptor shows as charged across the gap. Nor is one in which the host breaks down at an extreme charge, by joining its anions with more holes than the parts bring or by further atoms leaving their sites, though most that have a milder charge's shape do count, as do most pairs with v_O at +2. Such states weren't searched in full. A state's energy is its cell's less the perfect cell's, with its electrons exchanged at the valence band's top and no reservoir for its atoms. Its nearest atoms are in Å from its middle. An atom's moment is the spin in its share of the cell, which can be a neighbour's dangling bond's. A small v is a vacancy.", "notes_with_values_in_HSE06_unless_they_name_another_method": ["Some of these results are doubtful; see the notes after them."], "band_gap_eV": {"HSE06": 5.78, "PBE0": 6.54, "r2SCAN": 4.99}, "binding_energies": {"at_fixed_charge": [{"reaction": "Mg_Si(0) + P_Si(+1) → Mg_Si–P_Si(+1)", "binding_eV": {"HSE06": 0.57, "PBE0": 0.57}}, {"reaction": "Mg_Si(-1) + P_Si(+1) → Mg_Si–P_Si(0)", "binding_eV": {"HSE06": 1.01, "PBE0": 1.01, "r2SCAN": 1.01, "r2SCAN_in_the_large_cell": 1.03}}, {"reaction": "Mg_Si(-2) + P_Si(+1) → Mg_Si–P_Si(-1)", "binding_eV": {"HSE06": 1.52, "PBE0": 1.52, "r2SCAN": 1.51, "r2SCAN_in_the_large_cell": 1.52}}, {"reaction": "Mg_Si(-2) + P_Si(-1) → Mg_Si–P_Si(-3)", "binding_eV": {"HSE06": -0.37, "PBE0": -0.37, "r2SCAN": -0.37, "r2SCAN_in_the_large_cell": -0.4}}], "by_fermi_level_in_HSE06": [{"fermi_level": "the valence band's top", "reaction": "Mg_Si(0) + P_Si(+1) → Mg_Si–P_Si(+1)", "binding_eV": {"HSE06": 0.57}}, {"fermi_level": "mid-gap", "reaction": "Mg_Si(-2) + P_Si(+1) → Mg_Si–P_Si(-1)", "binding_eV": {"HSE06": 1.52}}, {"fermi_level": "the conduction band's bottom", "reaction": "Mg_Si(-2) + P_Si(-3) → Mg_Si–P_Si(-3) + 2 e⁻", "binding_eV": {"HSE06": -1.94}}], "between_neutral_defects_in_HSE06": {"binding_eV": {"HSE06": 5.2}, "with_their_carriers_in_the_crystal": []}, "further_apart_in_r2SCAN": {"charge": -1, "about": "Some pairings beyond nearest neighbours, on the nearest pair's kinds of site, each relaxed once at its spin, with no search. A negative energy means that it's bound more strongly.", "pairings": [{"sites_apart_Å": 3.89, "energy_above_the_nearest_pair_eV": {"r2SCAN": 0.66}}]}}, "stable_charges_in_HSE06": [1, 0, -1, -3], "charge_transition_levels": [{"transition": "(+1/0)", "above_valence_band_eV": {"HSE06": 0.1, "PBE0": 0.47}, "below_conduction_band_in_HSE06_eV": 5.68}, {"transition": "(0/-1)", "above_valence_band_eV": {"HSE06": 0.9, "PBE0": 1.28, "r2SCAN": 0.4, "r2SCAN_in_the_large_cell": 0.43}, "below_conduction_band_in_HSE06_eV": 4.87}, {"transition": "(-1/-3)", "above_valence_band_eV": {"HSE06": 4.96, "PBE0": 5.35, "r2SCAN": 4.28, "r2SCAN_in_the_large_cell": 4.31}, "below_conduction_band_in_HSE06_eV": 0.81}], "levels_of_metastable_charges_between": [{"transition": "(-1/-2)", "above_valence_band_eV": {"HSE06": 5.68, "r2SCAN": 4.96}, "below_conduction_band_in_HSE06_eV": 0.1}, {"transition": "(-2/-3)", "above_valence_band_eV": {"HSE06": 4.25, "r2SCAN": 3.61}, "below_conduction_band_in_HSE06_eV": 1.53}], "parts_alone": {"Mg_Si": {"stable_charges_in_HSE06": [0, -1, -2], "charge_transition_levels": [{"transition": "(0/-1)", "above_valence_band_eV": {"HSE06": 0.54, "PBE0": 0.91, "r2SCAN": 0.28, "r2SCAN_in_the_large_cell": 0.25}, "below_conduction_band_in_HSE06_eV": 5.24}, {"transition": "(-1/-2)", "above_valence_band_eV": {"HSE06": 1.41, "PBE0": 1.79, "r2SCAN": 0.91, "r2SCAN_in_the_large_cell": 0.92}, "below_conduction_band_in_HSE06_eV": 4.37}]}, "P_Si": {"stable_charges_in_HSE06": [1, -1, -3], "charge_transition_levels": [{"transition": "(+1/-1)", "above_valence_band_eV": {"HSE06": 4.02, "PBE0": 4.4, "r2SCAN": 3.34, "r2SCAN_in_the_large_cell": 3.34}, "below_conduction_band_in_HSE06_eV": 1.76}, {"transition": "(-1/-3)", "above_valence_band_eV": {"HSE06": 4.99, "PBE0": 5.38, "r2SCAN": 4.32, "r2SCAN_in_the_large_cell": 4.34}, "below_conduction_band_in_HSE06_eV": 0.79}], "levels_of_metastable_charges_between": [{"transition": "(+1/0)", "above_valence_band_eV": {"HSE06": 4.73, "r2SCAN": 4.01}, "below_conduction_band_in_HSE06_eV": 1.05}, {"transition": "(0/-1)", "above_valence_band_eV": {"HSE06": 3.31, "r2SCAN": 2.67}, "below_conduction_band_in_HSE06_eV": 2.47}, {"transition": "(-1/-2)", "above_valence_band_eV": {"HSE06": 5.28, "PBE0": 5.67, "r2SCAN": 4.54, "r2SCAN_in_the_large_cell": 4.56}, "below_conduction_band_in_HSE06_eV": 0.49}, {"transition": "(-2/-3)", "above_valence_band_eV": {"HSE06": 4.7, "PBE0": 5.08, "r2SCAN": 4.1, "r2SCAN_in_the_large_cell": 4.12}, "below_conduction_band_in_HSE06_eV": 1.08}]}}, "states": [{"method": "HSE06", "charge": 1, "stable_for_fermi_levels_eV": [0.0, 0.1], "net_spin_μB": 2, "structure": "One P lies on a 4-fold site of Si, with 4 N at 1.57 to 1.69 Å. One Mg lies on a 4-fold site of Si, with 4 N at 1.91 to 1.98 Å. Those two atoms are 2.90 Å apart. Its largest moments, in μB, are 0.74 on N and 0.72 on N.", "energy_eV": {"HSE06": -1402.505}, "of_which_Kumagai_Oba_correction_eV": 0.176, "nearest_atoms": ["P -0.02 -0.02 -1.45", "Mg 0.02 0.02 1.45", "N 0.01 0.98 -0.24", "N -0.04 0.85 -2.87", "N -1.34 -1.04 -1.43", "N 1.32 -1.04 -1.37", "N -1.50 -1.14 1.50", "N 0.03 1.03 3.15", "N 1.56 -1.23 1.52"]}, {"method": "HSE06", "charge": 0, "stable_for_fermi_levels_eV": [0.1, 0.9], "net_spin_μB": 1, "structure": "One P lies on a 4-fold site of Si, with 4 N at 1.57 to 1.69 Å. One Mg lies on a 4-fold site of Si, with 4 N at 1.92 to 2.00 Å. Those two atoms are 2.94 Å apart. Its largest moments, in μB, are 0.74 on N.", "energy_eV": {"HSE06": -1402.405}, "of_which_Kumagai_Oba_correction_eV": 0, "nearest_atoms": ["P -0.01 -0.03 1.47", "Mg 0.01 0.03 -1.47", "N 0.02 0.97 0.26", "N -0.03 0.83 2.89", "N -1.33 -1.06 1.45", "N 1.34 -1.06 1.40", "N 0.06 1.01 -3.11", "N -1.48 -1.18 -1.47", "N 1.56 -1.23 -1.49"], "next_state_found": {"method": "HSE06", "higher_by_eV": {"HSE06": 0.34}, "net_spin_μB": 1, "structure": "One Mg lies on a 4-fold site of Si, with 4 N at 1.92 to 2.04 Å. One P lies on a 4-fold site of Si, with 4 N at 1.56 to 1.68 Å. Those two atoms are 3.08 Å apart. Its largest moments, in μB, are 0.72 on N."}}, {"method": "HSE06", "charge": -1, "stable_for_fermi_levels_eV": [0.9, 4.96], "net_spin_μB": 0, "structure": "One P lies on a 4-fold site of Si, with 4 N at 1.57 to 1.68 Å. One Mg lies on a 4-fold site of Si, with 4 N at 1.93 to 1.99 Å. Those two atoms are 2.95 Å apart.", "energy_eV": {"HSE06": -1401.502}, "of_which_Kumagai_Oba_correction_eV": 0.199, "nearest_atoms": ["P -0.04 -0.01 1.47", "Mg 0.04 0.01 -1.47", "N -0.02 0.98 0.26", "N -0.07 0.86 2.90", "N 1.29 -1.03 1.47", "N -1.37 -1.03 1.46", "N 1.53 -1.21 -1.44", "N 0.01 1.02 -3.12", "N -1.53 -1.13 -1.47"], "next_state_found": {"method": "HSE06", "higher_by_eV": {"HSE06": 0.05}, "net_spin_μB": 0, "structure": "One Mg lies on a 4-fold site of Si, with 4 N at 1.93 to 1.98 Å. One P lies on a 4-fold site of Si, with 4 N at 1.57 to 1.68 Å. Those two atoms are 3.05 Å apart."}}, {"method": "HSE06", "charge": -2, "stable_for_fermi_levels_eV": null, "net_spin_μB": 1, "structure": "One Mg lies on a 4-fold site of Si, with 4 N at 1.94 to 1.99 Å. One P lies on a 4-fold site of Si, with 4 N at 1.62 to 1.85 Å. Those two atoms are 3.09 Å apart. Its largest moments, in μB, are 0.41 on P, 0.18 on N and 0.16 on N.", "energy_eV": {"HSE06": -1395.822}, "of_which_Kumagai_Oba_correction_eV": 0.803}, {"method": "HSE06", "charge": -3, "stable_for_fermi_levels_eV": [4.96, 5.78], "net_spin_μB": 0, "structure": "One P lies between the sites, with 3 N at 1.64 to 1.80 Å. One Mg lies on a 4-fold site of Si, with 4 N at 1.94 to 2.01 Å. A 4-fold site of Si is empty, 1.48 Å from the P and 2.74 Å from the Mg. Those two atoms are 3.19 Å apart.", "energy_eV": {"HSE06": -1391.576}, "of_which_Kumagai_Oba_correction_eV": 1.833, "nearest_atoms": ["P 0.84 0.53 -0.95", "Mg -0.43 -0.30 1.85", "N 0.70 -0.54 0.27", "N -0.58 1.55 -0.90", "N 0.60 -0.54 -2.38", "N -2.11 -0.97 -0.90", "N -2.22 -1.00 2.06", "N -0.63 1.65 2.00", "N 0.49 -0.76 3.58"], "next_state_found": {"method": "HSE06", "higher_by_eV": {"HSE06": 0.22}, "net_spin_μB": 0, "structure": "One P lies between the sites, with 3 N at 1.64 to 1.82 Å. One Mg lies on a 4-fold site of Si, with 4 N at 1.92 to 1.99 Å. A 4-fold site of Si is empty, 1.35 Å from the P and 3.18 Å from the Mg. Those two atoms are 2.76 Å apart."}}, {"method": "HSE06", "charge": -4, "stable_for_fermi_levels_eV": null, "net_spin_μB": 1, "structure": "One P lies between the sites, with 2 N at 1.72 to 1.77 Å. One Mg lies on a 4-fold site of Si, with 4 N at 1.95 to 1.96 Å. A 4-fold site of Si is empty, 1.70 Å from the P and 4.59 Å from the Mg. Those two atoms are 3.21 Å apart. Its largest moments, in μB, are 0.59 on P.", "energy_eV": {"HSE06": -1385.444}, "of_which_Kumagai_Oba_correction_eV": 3.261}, {"method": "HSE06", "charge": -5, "stable_for_fermi_levels_eV": null, "net_spin_μB": 0, "structure": "One P lies between the sites, with 2 N at 1.77 to 1.80 Å and 1 Si at 2.25 Å. One Mg lies on a 4-fold site of Si, with 4 N at 1.96 to 1.97 Å. A 4-fold site of Si is empty, 1.86 Å from the P and 4.58 Å from the Mg. Those two atoms are 3.08 Å apart.", "energy_eV": {"HSE06": -1379.946}, "of_which_Kumagai_Oba_correction_eV": 5.105}, {"method": "HSE06", "charge": -6, "stable_for_fermi_levels_eV": null, "net_spin_μB": 1, "structure": "One P lies between the sites, with 1 N at 1.80 Å. One Mg lies on a 4-fold site of Si, with 4 N at 1.98 to 1.99 Å. A 4-fold site of Si is empty, 2.15 Å from the P and 4.54 Å from the Mg. Those two atoms are 2.70 Å apart. Its largest moments, in μB, are 0.64 on P.", "energy_eV": {"HSE06": -1372.834}, "of_which_Kumagai_Oba_correction_eV": 7.318}], "search": {"charges_tried": [-7, -6, -5, -4, -3, -2, -1, 0, 1, 2, 3], "r2SCAN_relaxations_in_the_small_cell": 611, "r2SCAN_relaxations_in_the_main_cell": 70, "HSE06_relaxations": 29}, "host_crystal": {"lattice": "relaxed in r²SCAN", "primitive_cell_Å": ["0.0000 0.0000 -2.9056", "3.8027 -6.5865 0.0000", "-7.6055 0.0000 0.0000"], "atoms_Å": ["Si -4.0126 -3.9121 -2.1792", "Si 0.2099 -2.6744 -0.7264", "Si 1.3817 -5.4311 -0.7264", "Si -5.1844 -1.1554 -2.1792", "Si -2.2112 -1.5190 -2.1792", "Si -1.5916 -5.0676 -0.7264", "N -3.8027 -2.1955 -2.1792", "N 0.0000 -4.3910 -0.7264", "N -2.4278 -4.6168 -2.1792", "N -1.3750 -1.9697 -0.7264", "N -4.8211 -4.4109 -0.7264", "N 1.0184 -2.1756 -2.1792", "N 1.4094 -6.3806 -2.1792", "N -5.2121 -0.2059 -0.7264"], "static_permittivity_in_r2SCAN_xx_yy_zz": [7.7, 7.7, 7.7], "supercells": {"small": {"atoms": 84, "nearest_image_Å": 9.6}, "main": {"atoms": 168, "nearest_image_Å": 13.2, "matrix": [[0, 2, 1], [0, 1, -1], [-4, -1, 0]], "k_point": [0.105, -0.188, -0.292]}, "large": {"atoms": 336, "nearest_image_Å": 16.3}}}, "notes_on_the_results": {"notes_with_values_in_HSE06_unless_they_name_another_method": ["P_Si(-3) has more electrons than such parts usually hold, near the conduction band, so some may be the host's own."]}, "run_times": ["search of many r²SCAN relaxations, four at a time, in the small cell, 15 runs (84 atoms): 572 to 1,540 s each on 16 vCPUs (AMD EPYC, Intel Xeon).", "r²SCAN relaxation, in the main cell, 72 runs: 36 to 211 s each on 8 vCPUs (AMD EPYC, Intel Xeon).", "HSE06 band edges, in the primitive cell (14 atoms): 13 s on 32 vCPUs (AMD EPYC).", "r²SCAN band edges, in the primitive cell, 2 runs (14 atoms): 4 to 16 s each on 32 vCPUs (AMD EPYC).", "HSE06 relaxation, in the main cell, 29 runs: 5 to 14 s each on one H100.", "HSE06 relaxation, in the main cell: 267 s on 16 vCPUs (AMD EPYC).", "r²SCAN relaxation, in the large cell: 35 s on 32 vCPUs (AMD EPYC).", "r²SCAN relaxation, in the large cell, 5 runs: 5 to 7 s each on one H100.", "PBE0 relaxation, in the main cell, 6 runs: 5 to 10 s each on one H100.", "PBE0 band edges, in the primitive cell (14 atoms): 11 s on 32 vCPUs (AMD EPYC)."]}